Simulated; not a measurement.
{"formula": "Sr2CuAgAs2", "space_group": "P-6m2", "property": "surface energy and band edges", "of": {"face": "(1 1 -2 4)", "termination": "Sr2CuAgAs2, with Sr2CuAgAs2 at 1.53 Å beneath it as cut"}, "method": {"name": "r²SCAN on a slab, with HSE06 for the band edges that are marked so", "program": "dft", "known_error": "In our tests on ten faces, ionisation energies were on average 0.4 eV off in HSE06 and 0.8 in r²SCAN, and up to 1.1 and 1.7 too low (MgO), and seven faces' affinities 0.3 and 0.4 eV off on average, and up to 0.9 and 1.2; the surface energy is untested."}, "notes": ["The band edges are the crystal's own, and leave out the face's states in the gap.", "The cut breaks 12.9 Sr–As (3.29 to 3.32 Å), 2.1 Ag–As (2.54 Å) and 2.1 Cu–As (2.54 Å) bonds per nm², besides 6.4 Sr–Cu (3.29 Å) contacts, for the two new faces together.", "The slab is bare and stoichiometric. A learned potential (PET-OMat) chose its cut and starting positions, from which r²SCAN relaxed it, with its middle held. A reconstruction may have been missed."], "caution": "Some of these results are doubtful; see the notes after them.", "values": {"surface_energy_J_per_m2": 0.76, "ionisation_energy_eV": 3.05, "electron_affinity_eV": 2.84, "ionisation_energy_hse06_eV": 3.21, "electron_affinity_hse06_eV": 2.63, "gap_at_face_eV": 0.09, "empty_surface_states_below_conduction_bottom_eV": 0.12, "tensile_surface_stress_averaged_over_directions_N_per_m": 0.5, "outer_atoms_move_out_from_slab_middle_A": {"Sr": -0.08, "Cu": -0.48, "As": {"least": -0.16, "greatest": 0.18}, "Ag": -0.09}}, "structure": {"cell": {"a": 4.407, "c": 8.458}, "sites": [["Sr", "2g", 0, 0, 0.2474], ["Cu", "1c", "1/3", "2/3", 0], ["Ag", "1f", "2/3", "1/3", 0.5], ["As", "1d", "1/3", "2/3", 0.5], ["As", "1e", "2/3", "1/3", 0]], "relaxed_in": "r²SCAN", "starting_structure": "a calculated one from the Open Quantum Materials Database", "slab": {"atoms": 66, "thickness_A": 16.8, "surface_cell": {"a": 7.63, "b": 12.22, "gamma": 90.0}}}, "ground_state": {"method": "r²SCAN", "program": "dft", "energy_above_hull_meV_per_atom": 26, "magnetic_order": "none"}, "notes_on_the_results": {"notes": ["Those differ slightly, which adds to the error of any difference between the runs, and can by itself fail a check.", "The remaining notes are on the crystal's structure and ground state.", "In r²SCAN, a gap as narrow as this crystal's is often half the real one, or less."]}, "run_times": {"this_property": ["The learned potential PET-OMat, first guess at the structure, which DFT may not use (6 atoms): 8 s on 4 vCPUs (AMD EPYC).", "The learned potential PET-OMat, screening and relaxations of candidate slabs, 3 runs (at most 128 atoms): from 21 s (1 face) to 4.1 min (13 faces) on 16 vCPUs (AMD EPYC), summing to 5.8 min.", "r²SCAN relaxation in a fixed cell, 4 runs (cell with vacuum): from 27 s (42 atoms, 6 k-points, 5 steps) to 1.9 min (66 atoms, 6 k-points, 5 steps) on 16 vCPUs, summing to 4.5 min.", "r²SCAN single point, 8 runs: from 30 s (42 atoms, 6 k-points, cell with vacuum) to 2.5 min (42 atoms, 65 k-points, cell with vacuum) on 16 vCPUs (Intel Xeon), summing to 10 min.", "r²SCAN single point, 5 runs: from 45 s (6 atoms, 252 k-points) to 3.0 min (6 atoms, 1,495 k-points) on 4 vCPUs, summing to 6.5 min.", "r²SCAN single point with band energies, 2 runs (cell with vacuum): 3.1 min (42 atoms, 21 k-points, bands at 21 k-points) and 4.3 min (66 atoms, 12 k-points, bands at 14 k-points) on 16 vCPUs (Intel Xeon).", "r²SCAN single point with band energies, 2 runs (6 atoms, bands at 1 k-point): 12 s (144 k-points) and 12 s (196 k-points) on 4 vCPUs (Intel Xeon).", "HSE06 single point, 3 runs: from 25 s (6 atoms, 144 k-points) to 5.6 min (42 atoms, 6 k-points, cell with vacuum) on 16 vCPUs (Intel Xeon), summing to 10 min.", "HSE06 single point with band energies (6 atoms, 144 k-points, bands at 3 k-points): 29 s on 16 vCPUs (AMD EPYC).", "r²SCAN single point, 4 runs (cell with vacuum): from 90 s (24 atoms, 104 k-points) to 17 min (36 atoms, 104 k-points) on 16 vCPUs, summing to 27 min.", "r²SCAN single point (24 atoms, 15 k-points, cell with vacuum): 2.4 min on 4 vCPUs (Intel Xeon).", "r²SCAN relaxation in a fixed cell, 3 runs (cell with vacuum): from 5.1 min (24 atoms, 15 k-points, 4 steps) to 9.0 min (36 atoms, 45 k-points, 5 steps) on 16 vCPUs, summing to 19 min.", "HSE06 single point (24 atoms, 15 k-points, cell with vacuum): 8.0 min on 16 vCPUs (Intel Xeon).", "Together these used 25 vCPU-hours.", "These runs were for 3 cuts of its faces together."]}}